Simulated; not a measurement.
{"formula": "Ba2Ca2Cu3HgO8", "space_group": "P4/mmm", "property": "relaxed structure and formation energy", "method": {"name": "r²SCAN", "program": "dft", "known_error": "On oxides and halides in our tests, it missed measured formation enthalpies by 0.07 eV per atom and volumes by 1% on average. Its competing phases and elements may have used any of our builds. Put on one zero, their energies agreed within 0.13 meV per atom in nine of ten, but about one magnetic run in fifty ended in another state."}, "notes": ["A learned potential took the relaxation's first steps, and DFT finished it. No distortion of lower symmetry was looked for, except any that an order of spins or orbitals brings, so the crystal may be unstable against one.", "The values with spin–orbit coupling rest on a further run, with no atom moved and the spins started along c. All the others leave it out.", "The hull is built from a list of measured and predicted phases of these elements, in the same method. Most of those were relaxed by a learned potential and then loosely by DFT, which in a few left the potential's cell as it was.", "In our tests the cohesive energies of 22 transition metals missed by 0.4 eV per atom on average, and a compound carries its elements' errors in proportion.", "A label such as Cu1 counts that element's sites, in the structure's order.", "Our list of phases has no other structure of this formula, so none was compared.", "r²SCAN binds monovalent Cu in oxides too weakly against divalent Cu and the metal, by about 0.1 eV for each Cu atom in our test against measurement. So it makes Cu₂O unstable against CuO and Cu, though the real one is stable.", "Its gap is called direct or indirect in the zone of the magnetic cell, which is twice as large as the crystal's primitive cell and folds its bands.", "r²SCAN can choose the wrong magnetic order, or give one to a crystal that really has none."], "caution": "Some of these results are doubtful; see the notes after them.", "structure": {"cell": {"a": 3.855, "c": 15.995}, "sites": [["Ba", "2g", 0, 0, 0.3158], ["Ca", "2g", 0, 0, 0.0988], ["Cu", "1c", 0.5, 0.5, 0], ["Cu", "2h", 0.5, 0.5, 0.1925], ["Hg", "1d", 0.5, 0.5, 0.5], ["O", "2f", 0, 0.5, 0], ["O", "2h", 0.5, 0.5, 0.3765], ["O", "4i", 0, 0.5, 0.1959]], "relaxed_in": "r²SCAN", "before_relaxation": {"source": "a calculated one from the Materials Project", "space_group": "P4/mmm", "cell": {"a": 3.893, "c": 16.248}, "sites": [["Ba", "2g", 0, 0, 0.3161], ["Ca", "2g", 0, 0, 0.0991], ["Cu", "1c", 0.5, 0.5, 0], ["Cu", "2h", 0.5, 0.5, 0.1919], ["Hg", "1d", 0.5, 0.5, 0.5], ["O", "2f", 0, 0.5, 0], ["O", "2h", 0.5, 0.5, 0.3763], ["O", "4i", 0, 0.5, 0.1963]]}}, "values": {"formation_energy_eV_per_atom": -1.917, "energy_above_hull_meV_per_atom": 2, "cohesive_energy_eV_per_atom": 4.61, "band_gap_eV": 0.15, "gap_is_direct": false, "least_direct_gap_eV": 1.0, "density_g_per_cm3": 6.11, "volume_Å3_per_atom": 14.86, "magnetic_order": "antiferromagnetic", "kind_of_order_is_decided_in_this_method": true, "net_moment_μB_per_formula_unit": 0.0, "formation_energy_with_spin_orbit_eV_per_atom": -1.921, "band_gap_with_spin_orbit_eV": 0.15, "dimensions_of_bonding": 3, "is_polar": false, "nearest_neighbours_Å": {"Cu–O": 1.93, "Hg–O": 1.98, "Ca–O": 2.48, "Ba–O": 2.72}, "neighbours": {"Ba": "8 O (4 at 2.72 and 4 at 2.89 Å)", "Ca": "8 O (4 at 2.48 and 4 at 2.49 Å) [CaO₈ cube]", "Cu1 and Cu2": "4 O at 1.93 Å [CuO₄ square]", "Hg": "2 O at 1.98 Å (180° apart)", "O1": "2 Cu at 1.93 Å (180° apart) and 4 Ca at 2.49 Å", "O2": "1 Hg at 1.98 Å and 4 Ba at 2.89 Å", "O3": "2 Cu at 1.93 Å (177° apart), 2 Ca at 2.48 Å and 2 Ba at 2.72 Å"}, "shortest_distances_of_other_pairs_Å": {"Cu–Cu": 3.08, "Ca–Cu": 3.11, "Ca–Ca": 3.16, "Ba–Cu": 3.36, "Ba–Ca": 3.47, "Ba–Ba": 3.85, "Hg–Hg": 3.85}, "lowest_mixture_of_other_formulas": [{"formula": "Ba2CuHgO4", "space_group": "P4/mmm", "share_of_atoms": 0.5, "formation_energy_eV_per_atom": -1.827, "structure_is_from": "the Materials Project"}, {"formula": "Ca2CuO3", "space_group": "Immm", "share_of_atoms": 0.3, "formation_energy_eV_per_atom": -2.418, "structure_is_from": "the Materials Project"}, {"formula": "CaCu3O4", "space_group": "Pm-3n", "share_of_atoms": 0.2, "formation_energy_eV_per_atom": -1.402, "structure_is_from": "the Materials Project"}], "energy_above_that_mixture_meV_per_atom": 2}, "notes_on_the_results": {"notes": ["Through its 8 O, Ba shares faces with 4 Ba and 1 Ca, edges with 4 Cu, and corners with 4 Ba and 4 Ca. Through its 8 O, Ca shares faces with 1 Ba and 1 Ca, edges with 4 Ca and 8 Cu, and corners with 4 Ba and 4 Ca. Through its 4 O, Cu1 shares edges with 8 Ca, and corners with 4 Cu (Cu–O–Cu 180°). Through its 4 O, Cu2 shares edges with 4 Ba and 4 Ca, and corners with 4 Cu (Cu–O–Cu 177°). That count leaves out Hg.", "The formation energy is relative to bcc Ba, fcc Ca, fcc Cu, solid Hg and O₂ molecules.", "The relaxed crystal is itself among the listed phases, one from the Materials Project, and the Materials Project or the COD lists a sample in its space group.", "Without a U, the gap in r²SCAN of a compound with moments on an open d shell can be several times too narrow."]}, "run_times": {"relaxation_and_ground_state": ["r²SCAN single point, 10 runs (16 atoms): from 12 s (128 k-points, light settings) to 74 s (128 k-points, spin-polarised, light settings) on 4 vCPUs (AMD EPYC), summing to 4.8 min.", "r²SCAN single point, 16 runs (spin-polarised): from 15 s (32 atoms, 64 k-points, light settings) to 30 s (16 atoms, 507 k-points) on 16 vCPUs (AMD EPYC), summing to 5.4 min.", "r²SCAN relaxation, 5 runs (spin-polarised): from 13 s (16 atoms, 196 k-points, 5 steps) to 27 s (32 atoms, 100 k-points, 4 steps) on 16 vCPUs (AMD EPYC), summing to 93 s.", "r²SCAN single point with band energies, 3 runs (32 atoms, spin-polarised): from 21 s (100 k-points, bands at 7 k-points) to 43 s (100 k-points, bands at 42 k-points) on 16 vCPUs (AMD EPYC), summing to 96 s.", "r²SCAN+SOC single point with band energies (32 atoms, 32 k-points, bands at 12 k-points): 5.1 min on 16 vCPUs (AMD EPYC).", "Together these used 3.9 vCPU-hours."]}}